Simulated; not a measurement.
{"formula": "Na3Sr3SbAs2", "space_group": "P-62m", "property": "electric field gradients and quadrupole couplings", "method": {"name": "r²SCAN+rVV10", "program": "dft", "known_error": "In our tests on 74 crystals, 83 quadrupole couplings of various elements lay typically 10% from the measured ones, and within 25% four times in five, though small ones can be far off."}, "notes": ["The gradients are for atoms at rest. Vzz is the tensor's principal value of largest size. A coupling is the size of eQVzz/h, for the isotope's tabulated quadrupole moment Q (Stone, IAEA, INDC(NDS)-0833, 2021).", "Spin–orbit coupling is left out, which can move the gradients at and beside Sb. In our tests it moved some heavy elements' by next to nothing, and Bi's in Bi₂Se₃ by over half.", "The remaining notes are on the crystal's structure and ground state.", "The gap in r²SCAN+rVV10 is typically 20 to 30% too narrow, by our tests."], "values": {"sites": {"Na": {"Vzz_1e21_V_per_m2": -0.41, "asymmetry": 0.17, "isotope": "23Na", "quadrupole_coupling_size_MHz": 1.02, "highest_NQR_line_MHz": 0.515}, "Sr": {"Vzz_1e21_V_per_m2": 5.76, "asymmetry": 0.04, "isotope": "87Sr", "quadrupole_coupling_size_MHz": 42.5, "highest_NQR_line_MHz": 7.08}, "Sb": {"Vzz_1e21_V_per_m2": -12.2, "asymmetry": 0.0, "isotope": "121Sb", "quadrupole_coupling_size_MHz": 160, "highest_NQR_line_MHz": 48.0}, "As": {"Vzz_1e21_V_per_m2": -0.182, "asymmetry": 0.0, "Vzz_axis": "along c", "isotope": "75As", "quadrupole_coupling_size_MHz": 1.37, "highest_NQR_line_MHz": 0.686}}}, "structure": {"cell": {"a": 7.908, "c": 4.672}, "sites": [["Na", "3f", 0.2503, 0, 0], ["Sr", "3g", 0.5712, 0, 0.5], ["Sb", "1b", 0, 0, 0.5], ["As", "2c", "1/3", "2/3", 0]], "relaxed_in": "r²SCAN+rVV10", "starting_structure": "a calculated one from the Open Quantum Materials Database"}, "ground_state": {"method": "r²SCAN+rVV10", "program": "dft", "energy_above_hull_meV_per_atom": 10, "magnetic_order": "none"}, "notes_on_the_results": {"notes": ["By Löwdin's projections, As's p orbital along the axis of Vzz holds 1.41 electrons, and the two across it 1.44 each on average. These counts move charge from anions to cations, so they compare only between sites with like neighbours, and to about 0.03 electron. In our tests an imbalance of under 0.2 electron followed the gradient poorly."]}, "run_times": {"this_property": ["r²SCAN+rVV10 single point with electric field gradients (9 atoms, 200 k-points): 15 s on 4 vCPUs (Intel Xeon).", "r²SCAN+rVV10 single point (9 atoms, 200 k-points): 49 s on 4 vCPUs (Intel Xeon).", "Together these used 4.3 vCPU-minutes."]}}